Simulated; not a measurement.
{"formula": "SrCdB2O5", "space_group": "C2/c", "property": "relaxed structure and formation energy", "method": {"name": "r²SCAN", "program": "dft", "known_error": "On oxides and halides in our tests, it missed measured formation enthalpies by 0.07 eV per atom and volumes by 1% on average. Its competing phases and elements may have used one too. Put on one zero, their energies agreed within 0.13 meV per atom in nine of ten, but about one magnetic run in fifty ended in another state."}, "notes": ["A learned potential took the relaxation's first steps, and DFT finished it. No distortion of lower symmetry was looked for, except any that an order of spins or orbitals brings, so the crystal may be unstable against one.", "The hull is built from a list of measured and predicted phases of these elements, in the same method. Most of those were relaxed by a learned potential and then loosely by DFT, which in a few left the potential's cell as it was.", "A label such as Sr1 counts that element's sites, in the structure's order.", "The gap in r²SCAN is typically 20 to 30% too narrow, by our tests."], "structure": {"cell": {"a": 7.64, "b": 10.175, "c": 11.148, "beta": 99.21}, "sites": [["Sr", "4e", 0, 0.1311, 0.25], ["Sr", "4e", 0, 0.684, 0.25], ["Cd", "8f", 0.1635, 0.4017, 0.4429], ["B", "8f", 0.0928, 0.1361, 0.004], ["B", "8f", 0.228, 0.4035, 0.1688], ["O", "8f", 0.0612, 0.195, 0.4763], ["O", "8f", 0.1122, 0.1155, 0.8809], ["O", "8f", 0.1207, 0.4941, 0.6269], ["O", "8f", 0.2078, 0.3216, 0.2606], ["O", "8f", 0.2185, 0.0961, 0.0963]], "relaxed_in": "r²SCAN", "before_relaxation": {"source": "a measured one from the Crystallography Open Database", "space_group": "C2/c", "cell": {"a": 7.639, "b": 10.183, "c": 11.14, "beta": 99.25}, "sites": [["Sr", "4e", 0, 0.1322, 0.25], ["Sr", "4e", 0, 0.6839, 0.25], ["Cd", "8f", 0.1648, 0.4019, 0.4432], ["B", "8f", 0.0923, 0.137, 0.0046], ["B", "8f", 0.227, 0.4038, 0.1688], ["O", "8f", 0.0604, 0.1963, 0.4766], ["O", "8f", 0.112, 0.1168, 0.8806], ["O", "8f", 0.1212, 0.4939, 0.6271], ["O", "8f", 0.2063, 0.322, 0.2606], ["O", "8f", 0.2174, 0.0952, 0.0962]]}}, "values": {"formation_energy_eV_per_atom": -2.563, "energy_above_hull_meV_per_atom": 0, "cohesive_energy_eV_per_atom": 5.84, "band_gap_eV": 3.99, "gap_is_direct": false, "least_direct_gap_eV": 4.01, "density_g_per_cm3": 4.68, "volume_Å3_per_atom": 11.88, "magnetic_order": "none", "dimensions_of_bonding": 3, "is_polar": false, "nearest_neighbours_Å": {"B–O": 1.35, "Cd–O": 2.25, "Sr–O": 2.5}, "neighbours": {"Sr1": "8 O (6 at 2.50 to 2.60 and 2 at 2.96 Å) [2 more O at 3.26 Å]", "Sr2": "8 O at 2.53 to 2.68 Å [2 more O at 3.39 Å]", "Cd": "6 O at 2.25 to 2.43 Å [CdO₆ octahedron, angles 82 to 98°]", "B1 and B2": "3 O at 1.35 to 1.43 Å", "O1 and O3": "1 B at 1.36 to 1.37 Å, 2 Cd at 2.29 to 2.43 Å and 1 Sr at 2.53 to 2.57 Å", "O2": "2 B at 1.42 and 1.43 Å (128° apart) and 2 Sr at 2.57 and 2.96 Å", "O4 and O5": "1 B at 1.35 Å, 1 Cd at 2.25 to 2.26 Å and 2 Sr at 2.50 to 2.68 Å"}, "shortest_distances_of_other_pairs_Å": {"Sr–B": 2.94, "Cd–Cd": 3.52, "Sr–Cd": 3.59, "Sr–Sr": 3.86}, "lowest_mixture_of_other_formulas": [{"formula": "SrB2O4", "space_group": "P2_1/c", "share_of_atoms": 0.389, "formation_energy_eV_per_atom": -2.923, "structure_is_by_analogy": true}, {"formula": "Cd3(BO3)2", "space_group": "Pnnm", "share_of_atoms": 0.306, "formation_energy_eV_per_atom": -1.921, "structure_is_from": "the Materials Project"}, {"formula": "Sr2Cd(BO3)2", "space_group": "C2/m", "share_of_atoms": 0.306, "formation_energy_eV_per_atom": -2.714, "structure_is_from": "OQMD"}], "energy_above_that_mixture_meV_per_atom": -10}, "measured": ["Measured at an unlisted temperature: a = 7.639 Å, b = 10.183 Å, c = 11.140 Å and β = 99.25° (Zhang et al., Dalton Transactions, 2015; COD 7036010). The relaxed volume is the same. In the measured cell, the relaxed fractional coordinates put every atom within 0.02 Å of its measured place.", "Measured: volume 11.88 Å³/atom (296 K, diffraction)."], "notes_on_the_results": {"notes": ["Through its 8 O, each Sr shares edges with 3 Sr, 2 Cd and 2 B, and corners with 4 Cd and 6 B. Through its 6 O, Cd shares edges with 2 Sr and 2 Cd, and corners with 4 Sr and 6 B. Through its 3 O, each B shares an edge with 1 Sr, and corners with 3 Sr, 3 Cd and 1 B (B–O–B 128°).", "The formation energy is relative to fcc Sr (ferromagnetic in r²SCAN, unlike the real metal; the moments lower that metal by about 8 meV per Sr atom), hcp Cd, α-rhombohedral B and O₂ molecules.", "The SrB₂O₄ in the mixture lies 7 meV per atom below a measured form, which is in space group Pbcn (COD 2004652).", "Another structure of this formula, a measured one (COD 1512657) in space group Pbca, lies 4 meV per atom above the crystal, which counts as a tie, and its volume is about 3% larger.", "The relaxed crystal is itself among the listed phases, one from the Materials Project, and the Materials Project or the COD lists a sample in its space group.", "No moments survive from a start with parallel spins.", "The band gap is indirect, from a point near k = (0.77, 0, −0.08) to Γ. The least direct gap lies at Γ. Here k is in the reciprocal axes of the conventional cell."]}, "run_times": {"relaxation_and_ground_state": ["The learned potential PET-MAD, first guess at the structure, which DFT may not use (36 atoms): 13 s on 4 vCPUs (AMD EPYC).", "r²SCAN single point, 2 runs (36 atoms): 29 s (96 k-points) and 44 s (24 k-points, spin-polarised) on 4 vCPUs.", "r²SCAN relaxation (36 atoms, 24 k-points, 6 steps): 31 s on 4 vCPUs (Intel Xeon Platinum 8488C).", "r²SCAN single point with band energies, 3 runs (36 atoms, 24 k-points): from 9 s (bands at 15 k-points) to 18 s (bands at 79 k-points) on 16 vCPUs (AMD EPYC), summing to 38 s.", "Together these used 18 vCPU-minutes."]}}